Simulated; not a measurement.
{"formula": "Ag2Al2TeS3", "space_group": "C2", "property": "large polarons", "method": {"name": "r²SCAN, by Fröhlich's model and Feynman's solution of it, from the band masses, the Born charges and the vibrations at Γ", "program": "dft", "known_error": "In our tests on six simple semiconductors and halides, the electrons' coupling lay within 20% of the value that follows from measurements in five (listed by Devreese, arXiv:cond-mat/0004497) and was half of it in CuCl (whose measured phonon we took from memory), and holes, edges of d or f bands and compounds of Pb, Bi or Po weren't tested."}, "notes": ["Spin–orbit coupling is left out. Where an edge is made of the levels of Te, other than s levels, it can change that carrier's mass severalfold, and the other values change with the mass.", "Masses are in electron masses, at the polar phonons' energy from each band edge, and α is the Fröhlich coupling. The model leaves out short-range forces, which can trap a carrier whatever its α.", "Here k is in the reciprocal vectors of the cell that is given.", "The remaining notes are on the crystal's structure and ground state.", "r²SCAN puts Cu's and Ag's filled d levels too high, so such a compound's gap is typically 0.6 to 1.1 eV too narrow, and can close."], "structure": {"cell": {"a": 12.043, "b": 5.796, "c": 6.028, "beta": 117.45}, "sites": [["Ag", "4c", 0.1412, 0, 0.8708], ["Al", "4c", 0.1313, 0.544, 0.3967], ["Te", "2a", 0, 0.3008, 0], ["S", "2b", 0, 0.7446, 0.5], ["S", "4c", 0.2496, 0.2874, 0.6989]], "relaxed_in": "r²SCAN", "starting_structure": "a calculated one from the Open Quantum Materials Database"}, "values": {"electron_frohlich_coupling": 0.494, "electron_polaron_binding_meV": 19, "electron_polaron_mass_m_e": 0.25, "hole_frohlich_coupling": null, "hole_polaron_binding_meV": null, "hole_polaron_mass_m_e": null, "mean_longitudinal_polar_phonon_meV": 37}, "ground_state": {"method": "r²SCAN", "program": "dft", "energy_above_hull_meV_per_atom": 49, "magnetic_order": "none"}, "notes_on_the_results": {"notes": ["ε∞ is 5.89 and ε₀ is 8.43, and 1/ε∞ − 1/ε₀, as a mean over directions, is 0.0514. The longitudinal polar modes that screen most lie between 13 and 58 meV. One mean stands for them only roughly.", "Electrons, at Γ: the conductivity mass is 0.23, and α uses ⟨√m⟩² = 0.23. Summed over the polar modes, α is 0.49, and with a mean phonon of 37 meV the length √(ħ/2mω) is 21.1 Å. The polaron is bound by 18.5 meV, and its mass is 0.25.", "Holes, at a point near k = (0.63, 0, 0.32): the conductivity mass is 1.6, and α uses ⟨√m⟩² = 1.6. Summed over the polar modes, α is 1.33, and with a mean phonon of 37 meV the length √(ħ/2mω) is 7.9 Å. The polaron is bound by 50.2 meV, and its mass is 2.0. None of these numbers for the holes counts as a value, since in r²SCAN another valley at Γ, or a flat stretch of the band, lies within 0.05 eV of their edge, and the model leaves that out."]}, "run_times": {"this_property": ["r²SCAN DFPT Γ-point phonons, permittivity and Born charges with their ground state (8 atoms, 96 k-points, further k-points of its own for the field's response): 30 s on 16 vCPUs (AMD EPYC).", "r²SCAN single point with band energies, 5 runs (8 atoms, 60 k-points): from 7 s (bands at 1 k-point) to 21 s (bands at 105 k-points) on 4 vCPUs (AMD EPYC), summing to 68 s.", "r²SCAN single point with band energies (8 atoms, 60 k-points, bands at 197 k-points): 13 s on 16 vCPUs (AMD EPYC).", "Together these used 16 vCPU-minutes."]}}